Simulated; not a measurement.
{"formula": "C4H11N2O6P", "space_group": "P2_1", "property": "spin–orbit splittings at the band edges", "method": {"name": "r²SCAN with spin–orbit coupling", "program": "dft", "known_error": "In our tests on 11 semiconductors with no atom heavier than tellurium, r²SCAN's split-off energies were typically 5% under the measured ones (in Carrier and Wei, arXiv:cond-mat/0403409), while its gaps are usually too narrow, and its spin splittings have had only one test against measurement (Sakano et al., arXiv:1205.3005)."}, "notes": ["The bands, and so the gap, were made self-consistent with spin–orbit coupling, with no atom moved.", "Coordinates of k are in the reciprocal axes of the conventional cell.", "The remaining notes are on the crystal's structure and ground state.", "In a crystal of molecules, the gap in r²SCAN+rVV10 was typically 35 to 45% narrower than by G₀W₀ in our tests."], "values": {"r²SCAN_gap_without_the_coupling_eV": 5.38, "r²SCAN_gap_with_the_coupling_eV": 5.38, "valence_top_at": "zone-boundary point k = (0, 0, 0.5)", "conduction_bottom_at": "Γ", "valence_spin_splitting_meV": 0, "valence_spin_splitting_coefficient_α_eV_Å": "under 0.05", "conduction_spin_splitting_meV": 0, "conduction_spin_splitting_coefficient_α_eV_Å": "under 0.05"}, "structure": {"cell": {"a": 8.915, "b": 4.891, "c": 10.003, "beta": 91.61}, "sites": [["C", "2a", 0.0134, -0.0153, 0.1651], ["C", "2a", 0.1225, 0.6049, 0.6394], ["C", "2a", 0.1554, 0.1485, 0.1892], ["C", "2a", 0.2215, 0.5, 0.531], ["H", "2a", 0.0434, 0.7973, 0.1128], ["H", "2a", 0.0625, 0.6008, 0.9009], ["H", "2a", 0.0855, 0.2109, 0.6975], ["H", "2a", 0.1533, 0.4028, 0.4523], ["H", "2a", 0.246, 0.8575, 0.4152], ["H", "2a", 0.2848, 0.4105, 0.1023], ["H", "2a", 0.299, 0.3471, 0.5726], ["H", "2a", 0.3239, 0.1739, 0.8578], ["H", "2a", 0.3618, 0.8389, 0.5497], ["H", "2a", 0.3927, 0.6456, 0.4126], ["H", "2a", 0.4082, 0.6546, 0.9425], ["P", "2a", 0.4409, 1.0071, 0.815], ["O", "2a", 0.1005, 0.8515, 0.6569], ["O", "2a", 0.184, 0.3073, 0.0878], ["O", "2a", 0.2348, 0.1302, 0.2903], ["O", "2a", 0.3898, 0.705, 0.8464], ["O", "2a", 0.4203, 0.582, 0.1011], ["O", "2a", 0.4533, 0.0347, 0.6657], ["N", "2a", 0.0604, 0.4107, 0.7141], ["N", "2a", 0.3092, 0.724, 0.4735]], "relaxed_in": "r²SCAN+rVV10", "starting_structure": "a measured one from the Crystallography Open Database"}, "ground_state": {"method": "r²SCAN+rVV10", "program": "dft", "energy_above_hull_meV_per_atom": 155, "magnetic_order": "none"}, "notes_on_the_results": {"notes": ["Without the coupling, neither edge is a threefold level that lies clear of the other bands, so no split-off energy is given.", "Spins at the valence edge: the band's two branches lie within 1 meV of each other. Near the zone-boundary point k = (0, 0, 0.5) they have no splitting that is linear in k, or one with a coefficient under 0.05 eV Å.", "Spins at the conduction edge: the band's two branches lie within 1 meV of each other. Near Γ they have no splitting that is linear in k, or one with a coefficient under 0.05 eV Å.", "The remaining notes are on the crystal's structure and ground state.", "Its volume ends 5% smaller than in the measured structure from which it began. The calculation leaves out thermal and zero-point expansion."]}, "run_times": {"this_property": ["r²SCAN single point, 2 runs (48 atoms): 7 s (24 k-points) and 16 s (90 k-points) on 16 vCPUs (AMD EPYC).", "r²SCAN single point with band energies, 2 runs (48 atoms, 24 k-points): 14 s (bands at 11 k-points) and 26 s (bands at 61 k-points) on 16 vCPUs (AMD EPYC).", "r²SCAN+SOC single point with band energies (48 atoms, 24 k-points, with a search for the band edges over many further k-points): 1.7 min on 16 vCPUs (AMD EPYC).", "Together these used 43 vCPU-minutes."]}}